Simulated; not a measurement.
{"formula": "Ce2Pt4BeSi3", "space_group": "P-4m2", "property": "orbital make-up of the electronic states", "method": {"name": "r²SCAN, with Löwdin's projections of the states", "program": "our DFT code", "known_error": "In our tests on 61 crystals, our DFT code and VASP agreed within 0.05 eV on a centre and 1 point on a share nine times in ten, but another choice of orbitals often changes a share by 10 to 60% of itself, and typically moves a centre by 0.1 eV, or by 0.3 for an early metal's d and 0.7 for a metal's p."}, "notes": ["Our DFT code projects the states on free atoms' orbitals, made orthogonal by Löwdin's method, and our own script averages over energy, so counts and shares are approximate.", "A shell's centre is the mean energy of the middle 80% of its filled states, over all its element's atoms, and its marks are the means around their 10% and 90% points. Its count includes its share of the bonds, so a formally empty shell has one too.", "Energies are from the Fermi level, and states are counted down to −12 eV, or −17 for Ce 5d and Si 3p. A shell may have gaps between its marks, so its centre is a mean and needn't be a level. Weight in a distant band can pull a mark far out, and the centre too.", "Densities of states are of both spins, and are converged to about 5%, except beside narrow peaks and in dips. Those at the Fermi level are averaged over about 0.1 eV, so beside a steep edge they take in its tail.", "The rest of the states lies in shells that aren't named, such as most elements' outer s, or in no orbital, as between the atoms. Most metals' empty p shells aren't projected on, so their neighbours' counts and shares take in part of that weight.", "The d shell of Ce is wide enough to take in part of the neighbours' states, so its weight in the filled states and at the Fermi level can be too high.", "These states are calculated without spin–orbit coupling, which would split Ce 4f and Pt 5d.", "The remaining notes are on the crystal's structure and ground state.", "r²SCAN leaves the 4f electron of trivalent Ce at the Fermi level, which can make an insulator a metal. A partly filled 4f shell has several states in r²SCAN, and a calculation can end in one that is up to 0.1 eV per atom above the lowest.", "r²SCAN can give a metal moments that are too large, or that the real one lacks, and can choose the wrong order."], "structure": {"cell": {"a": 4.213, "c": 9.813}, "sites": [["Ce", "2g", 0, 0.5, 0.2597], ["Pt", "1a", 0, 0, 0], ["Pt", "1b", 0.5, 0.5, 0], ["Pt", "2g", 0, 0.5, 0.6215], ["Be", "1c", 0.5, 0.5, 0.5], ["Si", "1d", 0, 0, 0.5], ["Si", "2g", 0, 0.5, 0.8672]], "relaxed_in": "r²SCAN", "starting_structure": "a calculated one from the Alexandria database"}, "values": {"filled_shells": {"Ce 5d": {"electrons_per_atom": 2.3, "centre_eV": -2.91, "lower_mark_eV": -7.7, "upper_mark_eV": -0.4}, "Ce 4f": {"electrons_per_atom": 1.1, "centre_eV": -0.44, "lower_mark_eV": -2.5, "upper_mark_eV": -0.1}, "Pt 5d": {"electrons_per_atom": 8.9, "centre_eV": -4.22, "lower_mark_eV": -6.1, "upper_mark_eV": -2.2}, "Si 3p": {"electrons_per_atom": 2.8, "centre_eV": -3.97, "lower_mark_eV": -6.6, "upper_mark_eV": -0.7}}, "states_at_the_fermi_level_per_eV_per_atom": 0.73, "mean_states_per_eV_per_atom_in_ranges_from_the_fermi_level": {"−1.5 to 0 eV": 0.62, "−0.3 to 0 eV": 0.85, "0 to 0.3 eV": 0.72, "0 to 1.5 eV": 1.58}, "shares_at_the_fermi_level_percent": {"Ce 4f": 32, "Ce 5d": 19, "Pt 5d": 18, "Si 3p": 14, "the rest": 17}, "states_at_the_fermi_level_per_eV_per_atom_of_its_element": {"Ce 5d": 0.68, "Ce 4f": 1.15, "Pt 5d": 0.33, "Si 3p": 0.35}}, "ground_state": {"method": "r²SCAN", "program": "our DFT code", "energy_above_hull_meV_per_atom": 4, "magnetic_order": "antiferromagnetic"}, "notes_on_the_results": {"notes": ["Within 1.5 eV of the Fermi level the density of states, per eV and atom and averaged over about 0.1 eV, is highest (4.35) at +1.45 eV. Within 1.5 eV of the Fermi level it is lowest (0.38) at the lower end of that range."]}, "run_times": {"this_property": ["Our DFT code, r²SCAN single point with density of states (20 atoms, 144 k-points, 847-point k-mesh for the density of states, spin-polarised): 11 min on 16 vCPUs (Intel Xeon)."]}}